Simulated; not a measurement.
{"formula": "InO2H", "space_group": "Pnnm", "property": "band gap", "method": {"name": "HSE06, without phonons or spin–orbit coupling, but for the values that name the coupling", "program": "dft", "known_error": "In our tests on 31 oxides and halides of Zn, Cd, Ga, In, Ge, Sn or Sb, HSE06's gap was nearly always narrower than the measured one, by 0.55 eV on average."}, "notes": ["The remaining notes are on the crystal's structure and ground state.", "A measured crystal that otherwise matches it is reported with a distortion to a lower symmetry, which the calculated one lacks.", "A real form can lie above another if it is made at high pressure or temperature. DFT can also misrank two forms, as r²SCAN puts rutile above anatase, and hcp Co above bcc."], "structure": {"cell": {"a": 4.519, "b": 5.272, "c": 3.286}, "sites": [["In", "2a", 0, 0, 0], ["O", "4g", 0.2203, 0.3692, 0], ["H", "2c", 0, 0.5, 0]], "relaxed_in": "r²SCAN", "starting_structure": "a calculated one from the Materials Project"}, "values": {"band_gap_eV": 3.68, "gap_type": "direct", "valence_top_at": "Γ", "conduction_bottom_at": "Γ", "least_direct_gap_eV": 3.68, "band_gap_with_spin_orbit_eV": 3.68}, "measured": ["The measured optical gap is 3.7 eV, at an unstated temperature, by diffuse reflectance, on a powder, for the crystal whose published structure has space group Pmn2_1 (Nekouei et al., Chemical Engineering Journal, 2022).", "A measured optical gap includes the effect of vibrations, which usually narrow it, by as much as 1 eV in the widest gaps. The exciton's binding lowers it too, and only some calculations include that. It can lie above a calculated one where the gap is indirect or forbidden, or where it is read from a Tauc plot, which depends on the kind of transition that is assumed."], "ground_state": {"method": "r²SCAN", "program": "dft", "energy_above_hull_meV_per_atom": 17, "band_gap_eV": 2.68, "magnetic_order": "none"}, "notes_on_the_results": {"notes": ["Spin–orbit coupling doesn't change the gap in r²SCAN on this structure, and so is taken not to change HSE06's.", "The remaining notes are on the crystal's structure and ground state.", "The crystal lies 17 meV per atom above another structure of this formula, a measured one (COD 1527723) in space group Pmn2_1."]}, "run_times": {"this_property": ["HSE06 single point with band energies (8 atoms, 175 k-points, bands at 9 k-points): 10 s on 16 vCPUs (AMD EPYC).", "r²SCAN+SOC single point with band energies (8 atoms, 120 k-points, with a search for the band edges over many further k-points): 5 s on 16 vCPUs (AMD EPYC).", "Together these used 4.0 vCPU-minutes.", "Of these, the runs added for a study of the band edges with spin–orbit coupling (methods run: r²SCAN+SOC) used 80 vCPU-seconds.", "A calculation may also rest on runs that weren't added for it."]}}